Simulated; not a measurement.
{"series": "Core levels of the products of the adsorption of the compounds MF4 on bare RuAl(110)", "what_changes": "the central atom M", "about": "These values are gathered from the members' own records, and the series may have further members that aren't given here. A pair of members is compared in the methods that have both. The methods disagree on it if two put it in opposite orders, each by more than any stated margin, and it's otherwise too close to tell if one is within that margin. Signs are counted likewise. A percentage is null where the mean size is within the margin. Agreement between methods doesn't show that they're right.", "quantities": [{"quantity": "shift of the named atom's line from the free molecule's, in eV", "methods_and_checks": ["Plane-wave PAW DFT in VASP 6.6.1, as the difference of total energies with and without a core hole, corrected on a surface for the hole's periodic images. Each functional takes the same structure, which r²SCAN+rVV10 in our DFT code relaxed, mostly from a learned potential's proposal. Each element's binding energies are tied to one measured line, so the functionals' agreement on their size shows little, and it's their changes between members that test them. The runs have a frozen core, and on our test molecules r²SCAN's 2p shifts of Al, Si, P and S were on average 6 to 7% larger than all-electron PySCF's, by up to 0.6 eV, and some metals' were off by as large a share or more. A small shift whose initial- and final-state parts nearly cancel can be off by a larger one. A member with unlike atoms of an element gives the sort that its note names. Unless the quantity names an element, that atom can be of another element from one member to the next, as the one that binds comes first. Outside metals each face has its own zero, its vacuum level, so a change of binding energy between faces includes that of their potentials, and spectra wouldn't show it as it stands. Members can differ in their site and coverage, and their own records have the known errors."], "members": [{"member": "SiF4", "note": "2p3/2 of Si in F3Si, bonded to 3 F, and to Ru of the surface; counted from free SiF4's Si bonded to 4 F; its sort is unchecked against measurements", "r²SCAN": -5.77, "RPBE": -5.66, "PBEsol": -5.51}, {"member": "SF4", "note": "2p3/2 of S in FS, bonded to F, and to 2 Ru of the surface; counted from free SF4's S bonded to 4 F; its sort is unchecked against measurements", "r²SCAN": -9.66, "RPBE": -9.39, "PBEsol": -9.15}], "agreement": {"margin": 0.1, "all methods": {"on_each_member's_sign": {"agree": 2, "disagree": 0}, "on_each_pair's_order": {"agree": 1, "disagree": 0}}, "RPBE against r²SCAN": {"on_each_member's_sign": {"agree": 2, "disagree": 0}, "on_each_pair's_order": {"agree": 1, "disagree": 0}, "mean_difference": 0.19, "mean_absolute_difference_as_percent_of_the_mean_size": 2.5, "mean_absolute_difference_in_changes_between_members_as_percent_of_their_mean_size": 4.1}, "PBEsol against r²SCAN": {"on_each_member's_sign": {"agree": 2, "disagree": 0}, "on_each_pair's_order": {"agree": 1, "disagree": 0}, "mean_difference": 0.385, "mean_absolute_difference_as_percent_of_the_mean_size": 5.0, "mean_absolute_difference_in_changes_between_members_as_percent_of_their_mean_size": 6.4}}}, {"quantity": "F 1s binding energy from the Fermi level, in eV", "methods_and_checks": ["Plane-wave PAW DFT in VASP 6.6.1, as the difference of total energies with and without a core hole, corrected on a surface for the hole's periodic images. Each functional takes the same structure, which r²SCAN+rVV10 in our DFT code relaxed, mostly from a learned potential's proposal. Each element's binding energies are tied to one measured line, so the functionals' agreement on their size shows little, and it's their changes between members that test them. The runs have a frozen core, and on our test molecules r²SCAN's 2p shifts of Al, Si, P and S were on average 6 to 7% larger than all-electron PySCF's, by up to 0.6 eV, and some metals' were off by as large a share or more. A small shift whose initial- and final-state parts nearly cancel can be off by a larger one. A member with unlike atoms of an element gives the sort that its note names. Unless the quantity names an element, that atom can be of another element from one member to the next, as the one that binds comes first. Outside metals each face has its own zero, its vacuum level, so a change of binding energy between faces includes that of their potentials, and spectra wouldn't show it as it stands. Members can differ in their site and coverage, and their own records have the known errors."], "members": [{"member": "SiF4", "note": "1s of F, bonded to Al and Ru of the surface; its sort is unchecked against measurements", "r²SCAN": 684.25, "RPBE": 684.18, "PBEsol": 684.3}, {"member": "SF4", "note": "1s of F, bonded to Al and 2 Ru of the surface; its sort is unchecked against measurements", "r²SCAN": 684.22, "RPBE": 684.17, "PBEsol": 684.31}], "agreement": {"margin": 0.1, "all methods": {"on_each_member's_sign": {"agree": 2, "disagree": 0}, "on_each_pair's_order": {"agree": 0, "disagree": 0, "too_close_to_tell": 1}}, "RPBE against r²SCAN": {"on_each_member's_sign": {"agree": 2, "disagree": 0}, "on_each_pair's_order": {"agree": 0, "disagree": 0, "too_close_to_tell": 1}, "mean_difference": -0.06, "mean_absolute_difference_as_percent_of_the_mean_size": 0.0, "mean_absolute_difference_in_changes_between_members_as_percent_of_their_mean_size": null}, "PBEsol against r²SCAN": {"on_each_member's_sign": {"agree": 2, "disagree": 0}, "on_each_pair's_order": {"agree": 0, "disagree": 0, "too_close_to_tell": 1}, "mean_difference": 0.07, "mean_absolute_difference_as_percent_of_the_mean_size": 0.0, "mean_absolute_difference_in_changes_between_members_as_percent_of_their_mean_size": null}}}, {"quantity": "shift from the substrate's own line, of a surface atom that the species has changed, in eV", "methods_and_checks": ["Plane-wave PAW DFT in VASP 6.6.1, as the difference of total energies with and without a core hole, corrected on a surface for the hole's periodic images. Each functional takes the same structure, which r²SCAN+rVV10 in our DFT code relaxed, mostly from a learned potential's proposal. Each element's binding energies are tied to one measured line, so the functionals' agreement on their size shows little, and it's their changes between members that test them. The runs have a frozen core, and on our test molecules r²SCAN's 2p shifts of Al, Si, P and S were on average 6 to 7% larger than all-electron PySCF's, by up to 0.6 eV, and some metals' were off by as large a share or more. A small shift whose initial- and final-state parts nearly cancel can be off by a larger one. A member with unlike atoms of an element gives the sort that its note names. Unless the quantity names an element, that atom can be of another element from one member to the next, as the one that binds comes first. Outside metals each face has its own zero, its vacuum level, so a change of binding energy between faces includes that of their potentials, and spectra wouldn't show it as it stands. Members can differ in their site and coverage, and their own records have the known errors."], "members": [{"member": "SiF4", "note": "3d5/2 of surface Ru bonded to 6 Al and 4 Ru, and to Si of the species; its sort is unchecked against measurements", "r²SCAN": 0.24, "RPBE": 0.21, "PBEsol": 0.19}, {"member": "SF4", "note": "3d5/2 of surface Ru bonded to 6 Al and 4 Ru, and to S of the species; its sort is unchecked against measurements", "r²SCAN": 0.42, "RPBE": 0.38, "PBEsol": 0.39}], "agreement": {"margin": 0.1, "all methods": {"on_each_member's_sign": {"agree": 2, "disagree": 0}, "on_each_pair's_order": {"agree": 1, "disagree": 0}}, "RPBE against r²SCAN": {"on_each_member's_sign": {"agree": 2, "disagree": 0}, "on_each_pair's_order": {"agree": 1, "disagree": 0}, "mean_difference": -0.035, "mean_absolute_difference_as_percent_of_the_mean_size": 10.6, "mean_absolute_difference_in_changes_between_members_as_percent_of_their_mean_size": 5.6}, "PBEsol against r²SCAN": {"on_each_member's_sign": {"agree": 2, "disagree": 0}, "on_each_pair's_order": {"agree": 1, "disagree": 0}, "mean_difference": -0.04, "mean_absolute_difference_as_percent_of_the_mean_size": 12.1, "mean_absolute_difference_in_changes_between_members_as_percent_of_their_mean_size": 11.1}}}]}